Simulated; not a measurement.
{"formula": "GeTe", "space_group": "R3m", "property": "piezoelectric response", "method": {"name": "r²SCAN+rVV10, from the Berry phases and stresses of strained cells, the Born charges and the vibrations at Γ, at 0 K, with the response to a field in r²SCAN", "program": "dft", "known_error": "In our tests of r²SCAN on three crystals like wurtzite, d₃₃ was 2 to 20% from the measured one, and a soft crystal's coefficients, or those whose electrons' and atoms' parts largely cancel, can be much further off."}, "notes": ["The coefficients are the independent ones of one domain, in Voigt's notation, with x along a and y in the plane of a and b. e is for a held strain, and d for a free crystal.", "The values leave out spin–orbit coupling.", "The remaining notes are on the crystal's structure and ground state.", "A real form can lie above another if it is made at high pressure or temperature. DFT can also misrank two forms, as r²SCAN puts rutile above anatase, and hcp Co above bcc.", "Without spin–orbit coupling, a narrow gap in r²SCAN+rVV10 of a compound of Sb, Te, Hg or Tl can be too wide as well as too narrow."], "caution": "The crystal's structure or ground state is in some doubt; see the notes after the results.", "structure": {"cell": {"a": 4.172, "c": 10.811}, "sites": [["Ge", "3a", 0, 0, 0], ["Te", "3a", 0, 0, 0.4677]], "relaxed_in": "r²SCAN+rVV10", "starting_structure": "a calculated one from the Materials Project"}, "values": {"largest_longitudinal_e_C_per_m2": 2.75, "largest_longitudinal_d_pC_per_N": 78.8, "largest_shear_d_pC_per_N": 155, "size_of_hydrostatic_d_pC_per_N": 30.6, "largest_longitudinal_g_mV_m_per_N": 120, "largest_thickness_coupling_k2_percent": 17.3, "largest_shear_thickness_coupling_k2_percent": 27.2, "largest_clamped_film_e31f_C_per_m2": 3.29, "largest_harvesting_figure_GPa": 9.6, "e_C_per_m2": {"e15": 2.71, "e22": -0.72, "e31": -0.21, "e33": 1.74}, "d_pC_per_N": {"d15": 130, "d22": -42.1, "d31": -10.9, "d33": 52.4}, "elastic_constants_GPa": {"C11": 101, "C12": 19.6, "C13": 21.2, "C33": 42.0, "C44": 34.4, "C14": -20.8}}, "measured": ["Measured on GeTe (R3m): piezoelectric coefficient d33 4.4 pC/N (film, effective value from converse effect, local tip measurement, switching spectroscopy PFM)."], "ground_state": {"method": "r²SCAN+rVV10", "program": "dft", "energy_above_hull_meV_per_atom": 24, "magnetic_order": "none"}, "notes_on_the_results": {"notes": ["The longitudinal e is largest in size along (x, y, z) = (0.00, −0.77, 0.63), at +2.75 C/m². Of that, −0.26 comes from the electrons with the atoms held, and +3.01 from the atoms' shifts, to which the vibration at 98 cm⁻¹ (64% Ge and 36% Te, by kinetic energy) gives +2.44.", "A plate's most nearly longitudinal thickness vibration has a coupling k² of up to 17.3%, with the plate's normal along c. Along it, the static permittivity with the cell held is 38.7, and the stiffness against stretching is 42 GPa. A shear thickness vibration's k² is up to 27.2%, with the normal along a.", "In a film that its substrate holds in the plane, the transverse coefficient e₃₁,f, which is the charge on its faces for a stretch in the plane, is up to 3.29 C/m² in size, with the film's normal along (x, y, z) = (0.00, −0.99, 0.15). The harvesting figure e₃₁,f²/ε is up to 9.6 GPa, with the normal along (x, y, z) = (0.00, −0.94, 0.35), where the film's relative permittivity is 121.", "In size, the largest longitudinal d is 78.8 pC/N, along (x, y, z) = (0.00, −0.83, 0.55). The largest voltage coefficient g of a plate with electrodes on its faces, which is d over the free crystal's permittivity, both along its normal, is 120 mV m/N, along c. The largest shear coefficient of any cut is 155 pC/N in size, with the field along a, and the shear in a plane that contains the field. The hydrostatic coefficient, which is the polarisation that an equal pressure on all sides gives, is 30.6 pC/N in size. For a field along the polar axis, in whichever sense gives the larger result, the least of the three principal strain coefficients is −10.9 pC/N.", "The remaining notes are on the crystal's structure and ground state.", "The crystal lies 24 meV per atom above another structure of this formula, one from Alexandria in space group R-3m, whose strongest bonds, judged by their lengths, form layers."]}, "run_times": {"this_property": ["r²SCAN+rVV10 finite-difference Γ-point phonons with their ground state (2 atoms, 9×9×9 k-mesh): 20 s on 16 vCPUs (AMD EPYC).", "r²SCAN DFPT permittivity and Born charges with their ground state (2 atoms, 9×9×9 k-mesh, 12×12×12 k-mesh for the field's response in a reduced basis): 2.2 min on 4 vCPUs (AMD EPYC).", "r²SCAN+rVV10 single point with Berry-phase polarisation, 5 runs (2 atoms, 11×11×11 k-mesh): 14 to 30 s each on 4 vCPUs (AMD EPYC), summing to 2.1 min.", "Together these used 23 vCPU-minutes."]}}